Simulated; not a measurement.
{"formula": "TiSnO4", "space_group": "Cmmm", "property": "a calculation that gave no result", "of": {"calculation": "band gap's change with temperature"}, "method": {"name": "the non-adiabatic theory of Allen, Heine and Cardona, with r²SCAN's electrons and harmonic phonons from displaced atoms in a supercell", "program": "VASP 6.6.1, and our DFT code for the ground state and the response to a field"}, "notes": ["The remaining notes are on the crystal's structure and ground state.", "The gap in r²SCAN is typically 20 to 30% too narrow, by our tests."], "structure": {"cell": {"a": 6.619, "b": 6.643, "c": 3.071}, "sites": [["Ti", "2a", 0, 0, 0], ["Sn", "2c", 0.5, 0, 0.5], ["O", "4g", 0.2969, 0, 0], ["O", "4j", 0, 0.1871, 0.5]], "relaxed_in": "r²SCAN", "starting_structure": "a calculated one from the Materials Project"}, "ground_state": {"method": "r²SCAN", "program": "our DFT code", "energy_above_hull_meV_per_atom": 25, "magnetic_order": "none"}, "notes_on_the_results": {"notes": ["In r²SCAN it has an imaginary phonon, of 2i meV, away from Γ, so there are no harmonic vibrations to average over. So soft a mode depends on the functional and the meshes, and needn't mean that the crystal distorts. That phonon's wave vector is (0, 0.5, 0), in the reciprocal axes of the cell that is given."]}, "run_times": {"this_calculation": ["Our DFT code, r²SCAN single point (6 atoms, 192 k-points): 6 s on 4 vCPUs (AMD EPYC).", "Our DFT code, r²SCAN DFPT permittivity and Born charges with their ground state (6 atoms, 192 k-points, further k-points of its own for the field's response): 12 s on 4 vCPUs (AMD EPYC).", "The learned potential PET-OMAD, relaxation, and quasi-harmonic phonons in supercells (6-atom unit cell): 2.4 min on 4 vCPUs (AMD EPYC).", "The learned potential PET-MAD, relaxation, and quasi-harmonic phonons in supercells (6-atom unit cell): 2.8 min on 4 vCPUs (Intel Xeon)."]}}